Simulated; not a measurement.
{"formula": "Li4Zn2F9", "space_group": "P-3c1", "property": "plasma frequency and Fermi velocity", "method": {"name": "r²SCAN", "program": "The DFT code and BoltzTraP2 26.3.1", "known_error": "In our tests on 28 metals, its plasma frequencies missed the measured ones by 13% in the median and were mostly too high, most of all in the magnets Fe and FeSn, at 1.7 and 2.6 times the measured."}, "notes": ["BoltzTraP2 interpolated the bands from 1593 irreducible k-points. The sums over the Fermi surface are at 300 K, without spin–orbit coupling. The plasma frequency is Drude's, unscreened. All electrons are taken to have one mean free path λ, which isn't calculated. Correlations that make electrons heavier are left out.", "These are the figures of the magnetic order that is given, and can change much with that order.", "The remaining notes are on the crystal's structure and ground state.", "Without a U, r²SCAN can turn an insulating oxide or halide with moments into a metal.", "r²SCAN can give a metal moments that are too large, or that the real one lacks, and can choose the wrong order."], "values": {"plasma_frequency_eV": 0.7, "rms_fermi_velocity_1e5_m_per_s": 0.55, "resistivity_times_mean_free_path_1e-16_ohm_m2": 59.9, "lowest_plasma_frequency_eV": 0.64, "highest_plasma_frequency_eV": 0.81, "resistivity_times_mean_free_path_along_best_axis_1e-16_ohm_m2": 45.5, "resistivity_times_mean_free_path_along_worst_axis_1e-16_ohm_m2": 71.2, "spin_polarisation_of_current_percent": -100}, "structure": {"cell": {"a": 4.999, "c": 13.636}, "sites": [["Li", "4d", "1/3", "2/3", 0.0159], ["Li", "4d", "1/3", "2/3", 0.3166], ["Zn", "4c", 0, 0, 0.1447], ["F", "6f", 0.2988, 0, 0.25], ["F", "12g", 0.0236, 0.3567, 0.9162]], "relaxed_in": "r²SCAN", "starting_structure": "a calculated one from the Alexandria database"}, "ground_state": {"method": "r²SCAN", "program": "dft", "energy_above_hull_meV_per_atom": 29, "magnetic_order": "ferromagnetic", "kind_of_order_is_decided_in_this_method": false}, "notes_on_the_results": {"notes": ["The plasma frequency is 0.64 eV in the ab plane and 0.81 along c, with a root mean square of 0.70.", "The resistivity times λ is 71.2 × 10⁻¹⁶ Ω m² in the ab plane and 45.5 along c, with a harmonic mean of 59.9.", "The mean plasma frequency is 0.00 eV for the majority spin and 0.70 eV for the minority spin, which add in squares. In these sums the two spins have 0.00 and 0.61 states per eV and atom. With one relaxation time, the current's spin polarisation is 100%, in favour of the minority spin.", "The remaining notes are on the crystal's structure and ground state.", "The ground state's Fermi level lies about 0.2 eV below a gap of about 6.8 eV, with 2 holes between them for every 30 atoms."]}, "run_times": {"this_property": ["r²SCAN single point with band energies, 19 runs (30 atoms, 400 k-points, spin-polarised): from 12 s (bands at 50 k-points) to 77 s (bands at 265 k-points) on 16 vCPUs, summing to 14 min.", "BoltzTraP2, band interpolation and Boltzmann transport, 5 runs (30 atoms, 16 bands): from 8 s (50 irreducible k-points) to 36 s (1,593 irreducible k-points) on 4 vCPUs (AMD EPYC), summing to 76 s.", "Together these used 3.8 vCPU-hours."]}}